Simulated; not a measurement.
{"formula": "KHg2AlSe4", "space_group": "I222", "property": "Bader charges", "method": {"name": "r²SCAN+rVV10, with Bader's analysis of the density", "program": "our DFT code", "known_error": "In our tests on over 100 crystals, our DFT code's and VASP's mean charges of an element differed by 0.01 e in the median, and by about 0.3 e at most, in perchlorates, where our DFT code's match a calculation with all the electrons."}, "notes": ["A Bader charge is not an oxidation state: in a salt it's usually smaller, and in an alloy it also counts how the atoms share the space.", "Our own script averages the atoms' charges, and gives any maximum of the density on a bond between two like atoms of a non-metal or metalloid to those atoms.", "The values leave out spin–orbit coupling.", "The remaining notes are on the crystal's structure and ground state.", "The gap in r²SCAN+rVV10 is typically 20 to 30% too narrow, by our tests."], "values": {"mean_charges_e": {"K": 0.84, "Hg": 0.39, "Al": 2.22, "Se": -0.96}, "mean_basin_volumes_Å3": {"K": 22.4, "Hg": 26.5, "Al": 6.2, "Se": 36.4}}, "structure": {"cell": {"a": 6.74, "b": 7.927, "c": 8.554}, "sites": [["K", "2a", 0, 0, 0], ["Hg", "4j", 0, 0.5, 0.1815], ["Al", "2c", 0, 0, 0.5], ["Se", "8k", 0.2018, 0.1839, 0.3435]], "relaxed_in": "r²SCAN+rVV10", "starting_structure": "a calculated one from the Alexandria database"}, "ground_state": {"method": "r²SCAN+rVV10", "program": "our DFT code", "energy_above_hull_meV_per_atom": 26, "magnetic_order": "none"}, "run_times": {"this_property": ["Our DFT code, r²SCAN+rVV10 single point with Bader charges (8 atoms, 192 k-points): 51 s on 4 vCPUs (Intel Xeon)."]}}